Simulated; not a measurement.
{"formula": "ZnSb2O4", "space_group": "P4_2/mbc", "property": "point defect", "of": {"defect": "O vacancy", "site": ["O", "8h", 0.138, 0.4043, 0]}, "method": {"name": "r²SCAN supercell at one k-point, searched from several starting structures in PBEsol, corrected for its size, and set against HSE06's band edges", "program": "VASP 6.6.1, with our DFT code for the band edges and the permittivity, and pydefect 0.10.1 for the correction", "known_error": "Seven anion vacancies' levels were 0.6 eV from measured ones on average; formation energies were 0.5 eV off for Schottky and Frenkel pairs, nearly all in halides, and a like calculation of neutral oxygen vacancies was 0.8 eV off."}, "notes": ["The remaining notes are on the crystal's structure and ground state.", "The gap in r²SCAN is typically 20 to 30% too narrow, by our tests."], "caution": "Some of these results are doubtful; see the notes after them.", "values": {"host_band_gap_eV": 3.63, "stable_charges": [2, 0], "further_charges_may_be_stable": true, "transition_levels": [{"charges": "+2/0", "above_valence_band_eV": 2.15, "below_conduction_band_eV": 1.48}], "formation_energy_with_fermi_level_at_valence_band_top_eV": {"+2": -2.61, "+1": -0.35, "0": 1.69}, "formation_energy_with_fermi_level_in_mid_gap_eV": 1.01, "growth_for_these_energies": {"favours_the_defect": "most", "chemical_potentials_from_elements_at_0_K_eV": {"O": -2.36}, "in_equilibrium_with": ["elemental Sb", "solid ZnO from the Materials Project"]}, "opposite_growth": {"chemical_potentials_from_elements_at_0_K_eV": {"O": -2.04}, "in_equilibrium_with": ["solid ZnSb₂O₆ from the Materials Project"], "adds_to_formation_energy_eV": 0.32}, "capture_of_a_carrier": {"charge_before": 0, "captures": "hole", "zero_phonon_line_eV": 2.04, "relaxation_energy_eV": 0.66, "mean_phonon_energy_meV": 43, "huang_rhys_factor": 15.5, "classical_barrier_to_nonradiative_capture_eV": 0.71, "emission_peak_if_radiative_eV": 1.37, "emission_width_at_300_K_eV": 0.48}}, "structure": {"cell": {"a": 8.559, "c": 5.949}, "sites": [["Zn", "4d", 0, 0.5, 0.25], ["Sb", "8h", 0.1633, 0.1782, 0], ["O", "8g", 0.1806, 0.6806, 0.25], ["O", "8h", 0.138, 0.4043, 0]], "relaxed_in": "r²SCAN", "starting_structure": "a measured one from the Crystallography Open Database"}, "ground_state": {"method": "r²SCAN", "program": "our DFT code", "energy_above_hull_meV_per_atom": 0, "magnetic_order": "none"}, "notes_on_the_results": {"notes": ["Charges from +2 to 0 were calculated, in a supercell of 56 atoms whose images lie 10.4 Å apart. There, at one mean-value k-point, away from Γ, VASP relaxed eight defect structures with PBEsol, and then, with r²SCAN, the best at each charge that the defect held. A relaxation stops, often at its first step in the second functional, once it is predicted to gain under 4 meV more in the first or 8 meV in the second, and that gain is counted. One that runs out of steps may have up to 50 meV left. The size correction (after Kumagai and Oba) uses a static permittivity of 10.3 to 11.8 by axis. Of two sites it is on the one that is lowest at a charge of +2, by 1.82 eV in PBEsol. Its other charges were started only there, and on another site its levels may differ.", "Aligned by the mean electrostatic potential, HSE06's valence-band top lies 0.43 eV below r²SCAN's, and its conduction-band bottom 0.18 eV above r²SCAN's, whose gap is 3.02 eV with the supercell's settings. These values leave out spin–orbit coupling, which hardly changes the ground state's gap. Unless it is said below, a deep level stays put while those edges move, so its depth changes by that edge's shift.", "The level (+2/0) takes more than one electron at once (negative U), and there the charge +1 lies 0.11 eV higher.", "At a charge of +2, its nearest Sb (at first 1.95 Å away) moves about 0.8 Å outwards, and its 2 nearest Zn (at first 2.07 Å away) move about 0.2 Å outwards. At a charge of 0, its nearest Sb (at first 1.95 Å away) moves about 0.3 Å inwards, and its 2 nearest Zn (at first 2.07 Å away) move by under 0.05 Å on average.", "At a charge of 0 the defect can capture a hole from the valence-band top, which frees 2.04 eV. The atoms then move, by 4.5 amu^½ Å in mass-weighted distance, and give 0.66 eV to phonons, so the emission peaks at 1.37 eV. Of that relaxation, 0.26 eV is the correction for the cell's size, mostly for the ions' polarisation beyond it. The motion and its forces are only those within the cell. By the forces that set off that motion, the phonons' mean energy is 43 meV, and so the Huang–Rhys factor is 15. That makes the band 0.40 eV wide at half its height in the cold, and 0.48 eV at 300 K. The two states' parabolas cross 0.71 eV up, which is the classical barrier to capture without light. Any error in HSE06's gap passes into these energies. This capture is at the level (+1/0), 2.04 eV above the valence-band top and 1.59 eV below the conduction-band bottom. That isn't among the levels above, since the state at a charge of +1 misses being stable by 0.11 eV where it comes nearest. In that state, with one unpaired electron and 56% of the atoms' spin on one Sb, its nearest Sb (at first 1.95 Å away) moves by under 0.05 Å on average, and its 2 nearest Zn (at first 2.07 Å away) move about 0.15 Å outwards. Stiff modes rule the phonons' mean energy, so the Huang–Rhys factor is a lower bound. The hole is taken from its band's edge, though by this method it first traps itself in this crystal, by 0.32 eV, which would lower the zero-phonon line by as much. In our tests in GaN, this method's emission peaks were 0.15 to 0.9 eV too low.", "No run was made at a negative charge, since the search stops where PBEsol shows no level of the defect's own for more electrons, so such a state isn't ruled out.", "O₂ is taken as no richer than at 1000 K and 1 bar, and all else is at 0 K. With the Fermi level less than 1.31 eV above the valence-band top its energy is below zero, so it would form until it had pushed the Fermi level back.", "HSE06 often makes so wide a gap too narrow, by a few tenths of an eV or, in the widest, by over 2 eV, so levels may lie further from one edge or both than is given, and one just inside the true gap may be missed. The edges' error also passes into the formation energies of charged states, and of those with a shallow or localised carrier.", "The remaining notes are on the crystal's structure and ground state.", "Learned potentials relaxed some other structures of this formula and put them higher, and DFT didn't calculate them, so one may still be lower."]}, "run_times": {"this_property": ["Our DFT code, r²SCAN single point (28 atoms, 24 k-points): 15 s on 4 vCPUs (AMD EPYC).", "Our DFT code, HSE06 single point with band energies (28 atoms, 16 k-points, bands at 2 k-points): 1.8 min on 16 vCPUs (AMD EPYC).", "Our DFT code, r²SCAN single point with band energies (28 atoms, 54 k-points, bands at 4 k-points): 21 s on 4 vCPUs (AMD EPYC).", "Our DFT code, r²SCAN DFPT Γ-point phonons, permittivity and Born charges with their ground state (28 atoms, 24 k-points, further k-points of its own for the field's response): 74 s on 16 vCPUs (AMD EPYC).", "pydefect, finite-size charge corrections, 9 runs: 2 s each on 4 vCPUs (AMD EPYC), summing to 18 s.", "Its runs, timed or not, include those on the perfect crystal, and any on an element, but not those behind its hull of competing phases."]}}